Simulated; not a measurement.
{"property": "core-level binding energies and their shifts (XPS)", "surface": "bare wurtzite ZnO(10-10)", "species": "What this step leaves on the surface.", "step": "Dissociative adsorption, on bare wurtzite ZnO(10-10): SiH(NMe₂)₃ dissociates at its bond to NMe₂", "equation": "SiH(NMe₂)₃ → SiH(NMe₂)₂* + NMe₂*", "notation": "A star marks what is bound to the surface. NMe₂ is dimethylamido.", "molecules": ["SiH(NMe₂)₃, tris(dimethylamino)silane (3DMAS)"], "structure_from": "r²SCAN+rVV10 in our DFT code relaxed it, after a search with a learned potential. In that functional the step's energy is -2.66 eV, where a negative one is downhill. That doesn't show that the step occurs, and the product may have lower forms.", "series": ["Core levels after a step on several surfaces: SiH(NMe₂)₃ dissociates at its bond to NMe₂, changing the surface", "Core levels after a step on bare wurtzite ZnO(10-10): a precursor of Si dissociates at its bond to NMe₂, changing the rest of the precursor"], "slab": "The slab was cut from the bulk crystal, with 4 bilayers, of which the lowest 2 are held. Its back is bare and relaxed. Here its cell has 64 Zn, 64 O, Si, 19 H, 6 C and 3 N in all, on 1.34 nm², which makes 0.75 of the added species per nm².", "definition": "A binding energy is the energy that takes one electron out of that atom's core shell, with the other electrons relaxed and the nuclei held, as in the main line of an X-ray photoelectron spectrum (XPS). It counts from the clean face's vacuum level, with the substrate's own lines held where they are on the clean face, as spectra are aligned in practice. A measured spectrum counts from the sample's Fermi level, and so lies several eV lower, so it's the distances between the lines here, the substrate's included, that compare with one. A shift is this line less the other, so that a positive one is a higher binding energy. Its initial-state part is the change in the depth of the shell's Kohn–Sham level without a hole, and its final-state part is the rest, which is negative where the hole is better screened. Satellites, multiplets and vibrations are left out.", "method": "Plane-wave PAW DFT in VASP 6.6.1, in r²SCAN, HSE06 and PBEsol, all on that one structure, with a cutoff of 450 eV, real-space projectors, Gaussian smearing of 0.05 eV, the Γ point, and the Coulomb kernel cut off across the vacuum. The PAW files are Zn, O, Si_GW, H, C and N_GW. Each energy is the difference of two self-consistent total energies, with and without the hole (ΔSCF). The hole is spherical and has no spin, and the rest of the core is frozen. The runs have no spin. The electron leaves the slab. Our own classical correction turns the thin slab, with a hole in every cell, into a thick solid with one hole. It treats the hole as a charge in a layered dielectric (after Komsa and Pasquarello, Phys. Rev. Lett. 110, 095505, 2013), whose permittivity is the slab's own answer to a field in r²SCAN. With a hole the bands' fillings are held, with few or no empty bands, so VASP's warnings of too few bands and of their order are expected. The energy is minimised until a step gains under 3 meV, or for at most 16 steps (twice, if those still gain over 30), in PBEsol from the ground state's orbitals, and then in each other functional from the last one's. That aims at the state which grows out of the ground state, though where the hole pulls an empty level down, electrons can drift into it. Charges are Bader's, from critic2, and count the hole's own. They're only a rough guide to a shift, since a hole makes its atom's basin swell, and the border between two atoms of one element moves easily. So a species' gain of Bader electrons overstates what the hole draws from the slab, most of all where its atom is bonded to the surface. A bond here is a distance within about 0.4 Å of the sum of two covalent radii. For H that is 0.3 Å, so a line's fragment may be named without an H that bridges to the surface.", "scale": "The calculation gives only differences, so each functional is made to match one measured line of each element, which no shift depends on: Si 2p3/2 at 107.1 eV in SiH4 gas (our estimate from the 107.3 eV that Ozaki et al., 2016 give for Si 2p, which we take for the doublet's centre); N 1s at 405.52 eV in NH3 gas (as given by Jana and Herbert, 2023); C 1s at 290.84 eV in CH4 gas (as given by Wang and Chong, 2025); Zn 2p3/2 at 1021.8 eV from the Fermi level in zinc (as given by the X-Ray Data Booklet), with HSE06 made to match r²SCAN on ZnMe2 gas instead; O 1s at 539.9 eV in H2O gas (as given by Ozaki et al., 2016). ", "known_errors": "Our lab check was on OH, water and small molecules on oxides, half of them on TiO₂. r²SCAN missed 14 measured shifts between two lines of one element in one sample by 0.30 eV on average, or 11% of their mean size (HSE06 by 0.31 eV and PBEsol by 0.29 eV), and by 1.1 at most, and had the right sign in 14 of the 14 of 0.2 eV or more. It missed 4 distances between lines of unlike elements by 0.34 eV on average, or 0.16% (HSE06 by 0.26 eV and PBEsol by 0.53 eV), and by 0.5 at most. That met our own marks. It had no case like this one, with such a species on this sort of substrate, so these values' errors may be larger. The scale of Zn is set in a metallic crystal, and carries over to other materials less well. On such scales r²SCAN's binding energies of gases were off from measurements by -0.1 to +0.1 eV for Sn, -1.2 to -0.3 eV for Ti, -1.1 to -0.3 eV for Cr, +0.3 to +0.4 eV for Fe and +0.2 to +0.9 eV for Co (at most 0.3%), and no other element was tested. A distance between such a line and another element's has that error too, and shifts between like compounds should be surer. On the molecules by which we chose the PAW files, r²SCAN's shifts differed on average from those of all-electron PySCF, whose whole core relaxes, by 0.18 eV for Si (7%; 6 molecules; 0.11 eV in the final-state part alone), 0.04 eV for N (1%; 8 molecules; 0.02 eV in the final-state part alone), 0.05 eV for C (1%; 10 molecules; 0.03 eV in the final-state part alone), 0.14 eV for Zn (6%; 3 molecules; 0.29 eV in the final-state part alone) and 0.03 eV for O (2%; 8 molecules; 0.05 eV in the final-state part alone). In tests on a few insulators and semiconductors, a line moved by 0.03 eV on average and 0.16 at most with the holes twice as far apart, at the same coverage (21 holes, in PBEsol); by 0.03 eV on average and 0.10 at most with a thicker slab (9 holes, in PBEsol); by 0.01 eV on average and 0.08 at most with a finer k-mesh (15 holes, in PBEsol); by 0.03 eV on average and 0.13 at most with a cutoff of 600 eV and exact projectors (9 holes, in r²SCAN). Between our thin slabs of one compound, the distance of the substrate's own lines from each other varies by up to about 0.4 eV (0.7 in SrTiO₃). No shift of a surface species from a free molecule was checked against measurements, and such a one also has the error of the face's vacuum level. The lines are for this coverage, and include the field of the species in the other cells. In three PBEsol tests outside metals, a quarter of the coverage moved a line by 0.14 to 0.37 eV, or 14 to 27% of the species' change to the vacuum level. A line also depends on its structure: bonds 0.02 Å shorter moved one molecule's Hf 4f by 0.22 eV.", "substrate": {"about": "Its own lines are of a hole on one atom near the clean slab's middle, which is only 5 Å under its outermost atoms, moved by their initial-state shifts to the mean of that element's atoms there.", "binding_energy_eV": {"Zn 2p3/2": {"r²SCAN": 1026.1, "HSE06": 1026.16, "PBEsol": 1026.03}, "O 1s": {"r²SCAN": 535.47, "HSE06": 535.37, "PBEsol": 535.62}}, "electronic_permittivity_in_the_slab's_middle_in_r²SCAN": 4.6, "change_of_the_vacuum_level_from_the_clean_face's_in_r²SCAN_eV": -1.12}, "lines": [{"line": "Si 2p3/2", "atom": "Si1", "which_is": "Si in C4H13N2Si, bonded to H and 2 N, and to O of the surface", "atoms_like_it_with_itself": 1, "bond_lengths_ang": {"H": [1.47], "N": [1.7, 1.81], "surface O": [1.64]}, "height_over_the_clean_face's_outermost_heavy_atom_ang": 1.7, "binding_energy_eV": {"r²SCAN": 107.21, "HSE06": 107.3, "PBEsol": 107.04}, "shifts": [{"from": "free SiH(NMe2)3's Si bonded to H and 3 N", "eV": {"r²SCAN": 1.05, "HSE06": 1.1, "PBEsol": 0.96}, "initial-state_part_in_r²SCAN_eV": 2.13, "final-state_part_in_r²SCAN_eV": -1.08}], "in_r²SCAN": {"bader_charge_without_and_with_the_hole_e": [2.98, 2.71], "species'_gain_of_bader_electrons_with_the_hole": 0.31, "correction_for_the_hole's_images_already_included_eV": 2.72}}, {"line": "N 1s", "atom": "N2", "which_is": "N in C2H6N, bonded to 2 C, and to 2 Zn of the surface", "atoms_like_it_with_itself": 1, "bond_lengths_ang": {"C": [1.46, 1.46], "surface Zn": [2.05, 2.07]}, "height_over_the_clean_face's_outermost_heavy_atom_ang": 1.6, "binding_energy_eV": {"r²SCAN": 402.88, "HSE06": 402.86, "PBEsol": 403.13}, "shifts": [{"from": "free SiH(NMe2)3's N bonded to 2 C and Si", "eV": {"r²SCAN": -0.86, "HSE06": -0.93, "PBEsol": -0.78}, "initial-state_part_in_r²SCAN_eV": 0.92, "final-state_part_in_r²SCAN_eV": -1.78}], "in_r²SCAN": {"bader_charge_without_and_with_the_hole_e": [-1.21, -1.18], "species'_gain_of_bader_electrons_with_the_hole": 0.37, "correction_for_the_hole's_images_already_included_eV": 2.68}}, {"line": "C 1s", "atom": "C3", "which_is": "C in C2H6N, bonded to 3 H and N", "atoms_like_it_with_itself": 2, "bond_lengths_ang": {"H": [1.09, 1.1, 1.1], "N": [1.46]}, "height_over_the_clean_face's_outermost_heavy_atom_ang": 2.4, "binding_energy_eV": {"r²SCAN": 290.14, "HSE06": 290.14, "PBEsol": 290.13}, "shifts": [{"from": "free SiH(NMe2)3's C bonded to 3 H and N", "eV": {"r²SCAN": -1.0, "HSE06": -1.0, "PBEsol": -0.99}, "initial-state_part_in_r²SCAN_eV": 0.25, "final-state_part_in_r²SCAN_eV": -1.25}], "in_r²SCAN": {"bader_charge_without_and_with_the_hole_e": [0.35, -0.77], "species'_gain_of_bader_electrons_with_the_hole": 0.21, "range_of_the_like_atoms'_initial-state_shifts_from_this_one_eV": [0.0, 0.06], "correction_for_the_hole's_images_already_included_eV": 2.76}}, {"line": "N 1s", "atom": "N4", "which_is": "N in C4H13N2Si, bonded to 2 C and Si, and to Zn of the surface", "atoms_like_it_with_itself": 1, "bond_lengths_ang": {"C": [1.48, 1.48], "Si": [1.81], "surface Zn": [2.07]}, "height_over_the_clean_face's_outermost_heavy_atom_ang": 2.0, "binding_energy_eV": {"r²SCAN": 405.03, "HSE06": 405.13, "PBEsol": 405.1}, "shifts": [{"from": "free SiH(NMe2)3's N bonded to 2 C and Si", "eV": {"r²SCAN": 1.28, "HSE06": 1.34, "PBEsol": 1.19}, "initial-state_part_in_r²SCAN_eV": 2.66, "final-state_part_in_r²SCAN_eV": -1.38}], "in_r²SCAN": {"bader_charge_without_and_with_the_hole_e": [-1.48, -1.33], "species'_gain_of_bader_electrons_with_the_hole": 0.21, "correction_for_the_hole's_images_already_included_eV": 2.74}}, {"line": "N 1s", "atom": "N5", "which_is": "N in C4H13N2Si, bonded to 2 C and Si", "atoms_like_it_with_itself": 1, "bond_lengths_ang": {"C": [1.45, 1.46], "Si": [1.7]}, "height_over_the_clean_face's_outermost_heavy_atom_ang": 2.6, "binding_energy_eV": {"r²SCAN": 404.54, "HSE06": 404.6, "PBEsol": 404.59}, "shifts": [{"from": "free SiH(NMe2)3's N bonded to 2 C and Si", "eV": {"r²SCAN": 0.79, "HSE06": 0.81, "PBEsol": 0.68}, "initial-state_part_in_r²SCAN_eV": 1.86, "final-state_part_in_r²SCAN_eV": -1.07}], "in_r²SCAN": {"bader_charge_without_and_with_the_hole_e": [-1.58, -1.35], "species'_gain_of_bader_electrons_with_the_hole": 0.14, "correction_for_the_hole's_images_already_included_eV": 2.84}}, {"line": "C 1s", "atom": "C6", "which_is": "C in C4H13N2Si, bonded to 3 H and N", "atoms_like_it_with_itself": 4, "bond_lengths_ang": {"H": [1.09, 1.1, 1.1], "N": [1.46]}, "height_over_the_clean_face's_outermost_heavy_atom_ang": 3.7, "binding_energy_eV": {"r²SCAN": 291.8, "HSE06": 291.87, "PBEsol": 291.69}, "shifts": [{"from": "free SiH(NMe2)3's C bonded to 3 H and N", "eV": {"r²SCAN": 0.67, "HSE06": 0.73, "PBEsol": 0.58}, "initial-state_part_in_r²SCAN_eV": 1.5, "final-state_part_in_r²SCAN_eV": -0.83}], "in_r²SCAN": {"bader_charge_without_and_with_the_hole_e": [0.35, -0.78], "species'_gain_of_bader_electrons_with_the_hole": 0.14, "range_of_the_like_atoms'_initial-state_shifts_from_this_one_eV": [-0.23, 0.26], "correction_for_the_hole's_images_already_included_eV": 3.0}}, {"line": "Zn 2p3/2", "atom": "Zn7", "which_is": "surface Zn bonded to 3 O, and to N of the species", "atoms_like_it_with_itself": 2, "bond_lengths_ang": {"O": [1.92, 2.01, 2.06], "species N": [2.07]}, "height_over_the_clean_face's_outermost_heavy_atom_ang": 0.1, "binding_energy_eV": {"r²SCAN": 1025.94, "HSE06": 1025.97, "PBEsol": 1025.89}, "shifts": [{"from": "the substrate's own line", "eV": {"r²SCAN": -0.17, "HSE06": -0.19, "PBEsol": -0.14}, "initial-state_part_in_r²SCAN_eV": -0.12, "final-state_part_in_r²SCAN_eV": -0.05}], "in_r²SCAN": {"bader_charge_without_and_with_the_hole_e": [1.24, 1.77], "range_of_the_like_atoms'_initial-state_shifts_from_this_one_eV": [0.0, 0.1], "correction_for_the_hole's_images_already_included_eV": 2.51}}, {"line": "Zn 2p3/2", "atom": "Zn8", "which_is": "surface Zn bonded to 3 O, and to N of the species", "atoms_like_it_with_itself": 1, "bond_lengths_ang": {"O": [1.9, 1.91, 2.23], "species N": [2.07]}, "height_over_the_clean_face's_outermost_heavy_atom_ang": -0.1, "binding_energy_eV": {"r²SCAN": 1027.2, "HSE06": 1027.3, "PBEsol": 1027.05}, "shifts": [{"from": "the substrate's own line", "eV": {"r²SCAN": 1.09, "HSE06": 1.14, "PBEsol": 1.02}, "initial-state_part_in_r²SCAN_eV": 1.11, "final-state_part_in_r²SCAN_eV": -0.02}], "in_r²SCAN": {"bader_charge_without_and_with_the_hole_e": [1.24, 1.8], "correction_for_the_hole's_images_already_included_eV": 2.53}}, {"line": "O 1s", "atom": "O9", "which_is": "surface O bonded to 3 Zn, and to Si of the species", "atoms_like_it_with_itself": 1, "bond_lengths_ang": {"Zn": [2.04, 2.07, 2.23], "species Si": [1.64]}, "height_over_the_clean_face's_outermost_heavy_atom_ang": 0.1, "binding_energy_eV": {"r²SCAN": 536.83, "HSE06": 536.8, "PBEsol": 536.85}, "shifts": [{"from": "the substrate's own line", "eV": {"r²SCAN": 1.36, "HSE06": 1.43, "PBEsol": 1.23}, "initial-state_part_in_r²SCAN_eV": 0.79, "final-state_part_in_r²SCAN_eV": 0.57}], "in_r²SCAN": {"bader_charge_without_and_with_the_hole_e": [-1.5, -0.91], "correction_for_the_hole's_images_already_included_eV": 2.57}}], "agreement_of_the_functionals": {"shifts_whose_sign_they_agree_on": 9, "shifts_whose_sign_they_disagree_on": 0, "their_mean_span": "0.12 eV, or 13% of the shifts' mean size"}, "clean_face's_top_atoms'_binding_energies_in_r²SCAN_eV": ["O bonded to 3 Zn, 0.0 Å deep: 534.74", "Zn bonded to 3 O, 0.3 Å deep: 1026.92", "Zn bonded to 4 O, 0.8 Å deep: 1025.75", "O bonded to 4 Zn, 1.0 Å deep: 535.83"], "structure": {"about": "In Å, with z along the outward normal. The atoms with lines are numbered, and the rest of the species and the slab's nearest atoms follow.", "cell_ang": [[12.903, 0.0, 0.0], [0.0, 10.392, 0.0], [0.0, 0.0, 24.0]], "atoms": ["Si1 0.00 0.00 0.00", "N2 4.52 -2.20 -0.09", "C3 4.54 -3.46 0.67", "N4 -0.40 -1.75 0.25", "N5 -0.83 1.16 0.92", "C6 -0.18 1.85 2.02", "Zn7 5.94 -1.95 -1.57", "Zn8 -0.27 -2.14 -1.77", "O9 -0.27 0.08 -1.62", "H 1.42 0.11 0.37", "C 4.53 -1.09 0.86", "H 3.66 -3.53 1.33", "H 5.43 -3.52 1.31", "H 4.53 -4.32 0.01", "H 4.52 -0.14 0.32", "H 5.42 -1.11 1.50", "H 3.65 -1.13 1.52", "C 0.59 -2.54 1.01", "C -1.77 -2.02 0.75", "H 1.59 -2.33 0.64", "H 0.39 -3.61 0.86", "H 0.55 -2.32 2.08", "H -2.04 -3.06 0.56", "H -2.49 -1.37 0.23", "H -1.84 -1.82 1.82", "C -2.23 1.55 0.78", "H 0.87 1.56 2.08", "H -0.66 1.61 2.98", "H -0.23 2.93 1.88", "H -2.30 2.63 0.57", "H -2.72 1.00 -0.03", "H -2.78 1.37 1.70", "O 1.42 -2.55 -2.52", "O -1.90 -2.58 -2.65", "O 6.17 -0.05 -1.72", "O 4.54 -2.68 -2.82", "Zn -1.95 0.64 -2.62", "Zn 3.15 -1.95 -1.58", "O 7.64 -2.61 -2.53", "Zn 1.45 0.59 -2.66", "O 9.44 -0.04 -1.70", "O 2.96 -5.25 -1.71", "O 6.14 -5.29 -1.71", "Zn 4.56 -4.59 -2.59", "O 2.93 -0.04 -1.74", "Zn 9.30 -1.87 -2.08", "O -0.28 -5.09 -1.69", "Zn 4.57 0.50 -2.56", "Zn -3.52 3.42 -2.06", "Zn 1.40 -4.54 -2.52", "Zn -1.92 -4.56 -2.56", "O 1.29 2.56 -2.66", "Zn 1.37 -2.02 -4.45", "O -1.87 2.60 -2.64", "Zn 7.76 0.53 -2.51", "Zn -1.88 -1.99 -4.57"]}, "run_times": ["the ground state of a slab in VASP, in PBEsol and then r²SCAN and then HSE06, with its answer to a field (157 atoms): 3,812 s on 16 vCPUs (Intel Xeon).", "a core hole of a slab in VASP, in PBEsol and then r²SCAN and then HSE06, 9 runs (157 atoms): 1,910 to 4,104 s each on 16 vCPUs (AMD EPYC, Intel Xeon)."]}